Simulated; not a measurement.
{"formula": "NiBi3Te", "space_group": "P2_1/m", "property": "orbital make-up of the electronic states", "method": {"name": "r²SCAN+rVV10, with Löwdin's projections of the states", "program": "our DFT code", "known_error": "In our tests on 61 crystals, our DFT code and VASP agreed within 0.05 eV on a centre and 1 point on a share nine times in ten, but another choice of orbitals often changes a share by 10 to 60% of itself, and typically moves a centre by 0.1 eV, or by 0.3 for an early metal's d and 0.7 for a metal's p."}, "notes": ["Our DFT code projects the states on free atoms' orbitals, made orthogonal by Löwdin's method, and our own script averages over energy, so counts and shares are approximate.", "A shell's centre is the mean energy of the middle 80% of its filled states, over all its element's atoms, and its marks are the means around their 10% and 90% points. Its count includes its share of the bonds, so a formally empty shell has one too.", "Energies are from the Fermi level, and states are counted down to −12 eV, or −17 for Bi 6s, Bi 6p, Te 5s and Te 5p. A shell may have gaps between its marks, so its centre is a mean and needn't be a level. Weight in a distant band can pull a mark far out, and the centre too.", "Densities of states are of both spins, and are converged to about 5%, except beside narrow peaks and in dips. Those at the Fermi level are averaged over about 0.1 eV, so beside a steep edge they take in its tail.", "The rest of the states lies in shells that aren't named, such as most elements' outer s, or in no orbital, as between the atoms. Most metals' empty p shells aren't projected on, so their neighbours' counts and shares take in part of that weight.", "These states are calculated without spin–orbit coupling, which would split Bi 6p and Te 5p."], "structure": {"cell": {"a": 8.301, "b": 4.133, "c": 8.99, "beta": 114.22}, "sites": [["Ni", "2e", 0.0275, 0.25, 0.4198], ["Bi", "2e", 0.1271, 0.25, 0.1677], ["Bi", "2e", 0.1697, 0.25, 0.7654], ["Bi", "2e", 0.738, 0.25, 0.4854], ["Te", "2e", 0.5869, 0.25, 0.8096]], "relaxed_in": "r²SCAN+rVV10", "starting_structure": "a calculated one from the Alexandria database"}, "values": {"filled_shells": {"Ni 3d": {"electrons_per_atom": 8.9, "centre_eV": -2.09, "lower_mark_eV": -3.4, "upper_mark_eV": -1.0}, "Bi 6s": {"electrons_per_atom": 1.9, "centre_eV": -11.01, "lower_mark_eV": -13.0, "upper_mark_eV": -5.7}, "Bi 6p": {"electrons_per_atom": 3.0, "centre_eV": -3.27, "lower_mark_eV": null, "upper_mark_eV": -0.8}, "Te 5s": {"electrons_per_atom": 1.9, "centre_eV": -11.0, "lower_mark_eV": -12.7, "upper_mark_eV": -7.5}, "Te 5p": {"electrons_per_atom": 4.3, "centre_eV": -2.52, "lower_mark_eV": -5.2, "upper_mark_eV": -0.8}}, "states_at_the_fermi_level_per_eV_per_atom": 0.37, "mean_states_per_eV_per_atom_in_ranges_from_the_fermi_level": {"−1.5 to 0 eV": 0.66, "−0.3 to 0 eV": 0.41, "0 to 0.3 eV": 0.32, "0 to 1.5 eV": 0.45}, "shares_at_the_fermi_level_percent": {"Bi 6p": 52, "Ni 3d": 20, "Te 5p": 19, "Bi 6s": 4, "Te 5s": 2, "the rest": 4}, "states_at_the_fermi_level_per_eV_per_atom_of_its_element": {"Ni 3d": 0.38, "Bi 6s": 0.024, "Bi 6p": 0.32, "Te 5s": 0.03, "Te 5p": 0.34}}, "ground_state": {"method": "r²SCAN+rVV10", "program": "our DFT code", "energy_above_hull_meV_per_atom": 68, "magnetic_order": "none"}, "notes_on_the_results": {"notes": ["Part of Bi 6p lies far down, among the s bands, which pull its lower mark down to −7.4 eV, so that isn't given as a value.", "Within 1.5 eV of the Fermi level the density of states, per eV and atom and averaged over about 0.1 eV, is highest (1.53) at the lower end of that range. Within 1.5 eV of the Fermi level it is lowest (0.30) at +0.25 eV."]}, "run_times": {"this_property": ["Our DFT code, r²SCAN+rVV10 single point with density of states (10 atoms, 225 k-points, 1,152-point k-mesh for the density of states): 41 s on 16 vCPUs (AMD EPYC)."]}}